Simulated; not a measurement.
{"formula": "GaAl3P4", "space_group": "P-43m", "property": "a dopant's or impurity's charge states, levels and formation energy", "of": {"defect": "Si on P's site"}, "series": ["Guests on P's site in GaAl3P4 (P-43m)", "Si on P's site in different crystals"], "results": {"r²SCAN": {"method": {"name": "r²SCAN supercell at one k-point, searched from several starting structures in PBEsol, corrected for its size, and set against HSE06's band edges, with the energies of the states that are stable or nearly so from a larger supercell of 96 atoms", "program": "VASP 6.6.1 for the supercells and the alignment of the band edges, and our DFT code for the host's permittivities, gap in HSE06 and competing phases, with our own scripts for the search, the relaxations and the size correction", "known_error": "As it's run here, 23 levels of single acceptors were 0.20 eV from measured ones on average, or 48% of their mean depth, and mostly too deep. It gave no value for 1 more, which may be the harder ones. The tests of the method as it's run here weren't blind: the calculation, and our rules for which values count, were refined after results on those cases had been seen, though nothing was fitted to them. With earlier builds and no larger supercell, a blind test missed our pass mark on 15 acceptors, whose depths were 0.20 eV from measured ones on average (75% of the mean depth), and mostly too large. Formation energies were checked only for 8 interstitial 3d metals in Si, and were 0.43 eV (16%) from measured ones on average, and mostly too low.", "formation_energies": "They are VASP's, all lowered by 0.01 eV, which is our DFT code's difference from it on single points at a charge of −1, each with its own elements. That is because VASP's PAW files here are lighter."}, "values": {"host_band_gap_in_HSE06_eV": 2.31, "stable_charges": [1, 0, -1], "transition_levels": [{"charges": "+1/0", "above_valence_band_eV": 0.25, "below_conduction_band_eV": 2.05}, {"charges": "0/-1", "above_valence_band_eV": 0.74, "below_conduction_band_eV": 1.57}], "formation_energy_with_fermi_level_at_valence_band_top_eV": {"+3": 2.12, "+2": 1.88, "+1": 1.54, "0": 1.79, "-1": 2.53}, "formation_energy_with_fermi_level_in_mid_gap_eV": 1.38, "growth_for_these_energies": {"favours_the_defect": "most", "chemical_potentials_from_elements_at_0_K_eV": {"Si": 0.0, "P": -1.05}, "in_equilibrium_with": ["elemental Ga", "elemental Si", "solid GaP from the Materials Project"]}, "unpaired_electrons": {"+1": 2, "0": 1, "-1": 0}, "capture_of_a_carrier": {"charge_before": 0, "captures": "electron", "zero_phonon_line_eV": 1.57, "relaxation_energy_eV": 0.27, "mean_phonon_energy_meV": 43, "huang_rhys_factor": 6.2, "classical_barrier_to_nonradiative_capture_eV": 1.55, "emission_peak_if_radiative_eV": 1.3, "emission_width_at_300_K_eV": 0.31}}, "bader_charges": {"method": "Bader's partition of r²SCAN's density in our DFT code, on VASP's structures and spins, in units of e. They are usually much smaller than formal charges.", "by_the_cell's_charge": {"+1": {"guest": -1.33, "atom_that_it_replaces": -1.89, "nearest_neighbours": [{"element": "Ga", "count": 1, "mean_charge": 0.76, "in_the_perfect_crystal": 0.93}, {"element": "Al", "count": 3, "mean_charge": 2.13, "in_the_perfect_crystal": 2.21}]}, "0": {"guest": -1.51, "atom_that_it_replaces": -1.89, "nearest_neighbours": [{"element": "Ga", "count": 1, "mean_charge": 0.7, "in_the_perfect_crystal": 0.93}, {"element": "Al", "count": 3, "mean_charge": 2.12, "in_the_perfect_crystal": 2.21}]}, "−1": {"guest": -1.86, "atom_that_it_replaces": -1.89, "nearest_neighbours": [{"element": "Ga", "count": 1, "mean_charge": 0.65, "in_the_perfect_crystal": 0.93}, {"element": "Al", "count": 3, "mean_charge": 2.13, "in_the_perfect_crystal": 2.21}]}}}, "second_code": {"method": "Our DFT code repeated the stable states in r²SCAN as single points on VASP's structures and spins, with its own PAW files and its own energies of the elements. It then searched each for a lower electronic state, with the spin free and the atoms held. The structures, the band edges, any change in a larger supercell and any hydrogen-like estimate are taken from the first calculation, so those aren't checked.", "levels_above_valence_band": {"(+1/0)": {"VASP_eV": 0.25, "dft_eV": 0.25, "difference_as_percent_of_the_gap": 0.0}, "(0/−1)": {"VASP_eV": 0.74, "dft_eV": 0.73, "difference_as_percent_of_the_gap": -0.5}}, "formation_energy_from_the_elements_in_mid_gap": {"VASP_eV": 2.44, "dft_eV": 2.43, "difference_as_percent": -0.5}, "search_by_charge": {"+1": "It found no state more than 0.05 eV lower.", "0": "It found no state more than 0.05 eV lower.", "−1": "It found no state more than 0.05 eV lower."}}, "g0w0": {"method": "Our DFT code ran G₀W₀ from r²SCAN, without spin–orbit coupling, on the host's own cell, with a k-mesh of 3×3×3, and on the defect's closed shells, with the supercell's 48 sites and one k-point. A closed shell's quasiparticle gives the level with the atoms held, and our own code corrects that for the cell's size, taking its charge as a point. VASP's energy of the relaxation that follows is added where an electron leaves, and subtracted where one arrives. A level that takes several electrons at once is the mean of its steps. These levels weren't converged in the cell's size or checked against measurements, and a d or f level can depend strongly on the functional from which G₀W₀ starts.", "host's_gap_eV": 2.62, "levels": {"(0/−1)": {"r²SCAN's_level_as_percent_of_HSE06's_gap": 32, "G₀W₀'s_level_above_its_valence_band_eV": 0.79, "as_percent_of_its_gap": 30, "steps": [{"from_charge": -1, "to_charge": 0, "G₀W₀'s_level_with_the_atoms_held_eV": 0.44, "r²SCAN's_relaxation_energy_eV": 0.24, "change_in_a_larger_supercell_eV": 0.1}]}}}}, "HSE06": {"method": {"name": "HSE06 supercell at one k-point, with the atoms relaxed from where r²SCAN left them after a search in PBEsol, and corrected for its size, with r²SCAN's changes of energy in a larger supercell of 96 atoms", "program": "Our DFT code, after the semilocal runs in VASP 6.6.1, with our own scripts for the search, the relaxations and the size correction", "known_error": "As it's run here, 22 levels of single acceptors were 0.12 eV from measured ones on average, or 29% of their mean depth. It gave no value for 2 more, which may be the harder ones. The tests of the method as it's run here weren't blind: the calculation, and our rules for which values count, were refined after results on those cases had been seen, though nothing was fitted to them."}, "values": {"host_band_gap_eV": 2.31, "stable_charges": [1, 0, -1], "transition_levels": [{"charges": "+1/0", "above_valence_band_eV": 0.18, "below_conduction_band_eV": 2.13}, {"charges": "0/-1", "above_valence_band_eV": 0.64, "below_conduction_band_eV": 1.66}], "capture_of_a_carrier": {"charge_before": 0, "captures": "electron", "zero_phonon_line_eV": 1.66, "relaxation_energy_eV": 0.34, "mean_phonon_energy_meV": 44, "huang_rhys_factor": 7.7, "classical_barrier_to_nonradiative_capture_eV": 1.3, "emission_peak_if_radiative_eV": 1.32, "emission_width_at_300_K_eV": 0.35}}}, "DD-RSH-CAM": {"method": {"name": "DD-RSH-CAM supercell at one k-point, with the atoms relaxed from where r²SCAN left them after a search in PBEsol, and corrected for its size, with r²SCAN's changes of energy in a larger supercell of 96 atoms", "program": "Our DFT code, after the semilocal runs in VASP 6.6.1, with our own scripts for the search, the relaxations and the size correction", "known_error": "As it's run here, 20 levels of single acceptors were 0.53 eV from measured ones on average, or 122% of their mean depth, and mostly too deep. We count that as a miss. It gave no value for 4 more, which may be the harder ones. The tests of the method as it's run here weren't blind: the calculation, and our rules for which values count, were refined after results on those cases had been seen, though nothing was fitted to them."}, "values": {"host_band_gap_eV": 2.46, "stable_charges": [1, 0, -1], "transition_levels": [{"charges": "+1/0", "above_valence_band_eV": 0.31, "below_conduction_band_eV": 2.15}, {"charges": "0/-1", "above_valence_band_eV": 0.74, "below_conduction_band_eV": 1.72}], "capture_of_a_carrier": {"charge_before": 0, "captures": "electron", "zero_phonon_line_eV": 1.72, "relaxation_energy_eV": 0.33, "mean_phonon_energy_meV": 44, "huang_rhys_factor": 7.7, "classical_barrier_to_nonradiative_capture_eV": 1.42, "emission_peak_if_radiative_eV": 1.38, "emission_width_at_300_K_eV": 0.34}}}}, "agreement": "The functionals r²SCAN, HSE06 and DD-RSH-CAM agree that this defect can turn positive (a donor level) or negative (an acceptor level), and that it is stable at a charge of +1, 0 and −1. A level counts here however deep it is, and needn't dope the crystal. Of the levels that can be compared, (+1/0) differs most: r²SCAN, HSE06 and DD-RSH-CAM put it 11%, 8% and 13% of the way up their gaps, and differ by 5% of the gap. These results aren't independent: the hybrids start from r²SCAN's structures and spins, or from each other's, and try no other charge, and r²SCAN takes HSE06's band edges.", "formation_energy_from_the_elements_in_mid_gap": {"about": "The guest comes from its element at 0 K, and any atom that it replaces returns to its own, so no compound limits their chemical potentials. The Fermi level is in the middle of HSE06's gap, and each method has its own lowest charge there. The elements have r²SCAN's structures and magnetic orders in each method, but for weak moments and moves worth under 0.05 eV, and any change that r²SCAN found in a larger supercell is added in each. Unless it's noted otherwise, the r²SCAN and rev-vdW-DF2 values are VASP's, shifted by our DFT code's difference from it on single points in r²SCAN. The HSE06 value comes from the same code and supercells as its levels, with no dispersion forces. The rev-vdW-DF2 value comes from single points in VASP on r²SCAN's structures and spins, at each charge within 0.5 eV of the lowest in r²SCAN. HSE06's and rev-vdW-DF2's formation energies haven't been checked against measurements.", "r²SCAN": {"program": "VASP, shifted towards our DFT code", "charge": -1, "energy_eV": 2.43}, "HSE06": {"program": "our DFT code", "charge": -1, "energy_eV": 2.4, "by_charge_with_fermi_level_at_valence_band_top_eV": {"+1": 2.74, "0": 2.91, "−1": 3.56}}, "rev-vdW-DF2": {"program": "VASP, shifted towards our DFT code", "charge": -1, "energy_eV": 2.17}, "agreement": {"on_the_sign": "they agree", "spread_eV": 0.26, "spread_as_percent_of_the_mean_size": 11}}, "explaining_quantities": {"about": "These are for the first supercell, and the charges that came out stable, except those whose energy is only an estimate. Each functional relaxes from the last one's structure, and stops once it's predicted to gain under 8 meV more (16 in r²SCAN, after its first step), so distances may be a few hundredths of an Å off its own minimum, or still the last one's. One k-point can split bonds that should be equal, by as much as 6% for a soft centre in a narrow gap, and so a splitting of that size doesn't show a real distortion. A guest's move off its site may be false too. Orbitals are Kohn–Sham ones at the supercell's one k-point, which misses the band edges, and count from that functional's own valence-band top with no correction for the cell's charge, so they aren't transition levels. The nearest atoms needn't all be bonded.", "host_band_edges_on_r²SCAN's_structure_with_the_mean_potentials_aligned": {"r²SCAN": {"valence_band_top_eV": 0.0, "conduction_band_bottom_eV": 1.94}, "HSE06": {"valence_band_top_eV": -0.29, "conduction_band_bottom_eV": 2.02}}, "host_static_permittivity_in_r²SCAN_principal_values": [10.0, 10.0, 10.0], "r²SCAN": {"moments_and_shares": "within VASP's atomic spheres", "nearest_atoms_of_the_replaced_atom_Å": {"Al": [2.37, 2.37, 2.37], "Ga": [2.37]}, "by_charge": {"+1": {"no_atom_moved_in_this_functional": true, "nearest_atoms_Å": {"Al": [2.44, 2.48, 2.53], "Ga": [2.51]}, "guest_off_its_site_Å": 0.05, "largest_move_of_a_host_atom_Å": 0.15, "the_cell's_moment_μB": 2, "moment_on_the_guest_μB": 0.3, "highest_filled_orbital": {"eV": -0.31, "percent_on_the_guest": 22}, "lowest_empty_orbital": {"eV": 0.1, "percent_on_the_guest": 24}}, "0": {"no_atom_moved_in_this_functional": true, "nearest_atoms_Å": {"Ga": [2.36], "Al": [2.4, 2.46, 2.51]}, "guest_off_its_site_Å": 0.09, "largest_move_of_a_host_atom_Å": 0.11, "the_cell's_moment_μB": 1, "moment_on_the_guest_μB": 0.16, "highest_filled_orbital": {"eV": -0.17, "percent_on_the_guest": 21}, "lowest_empty_orbital": {"eV": 0.38, "percent_on_the_guest": 31}}, "-1": {"no_atom_moved_in_this_functional": true, "nearest_atoms_Å": {"Ga": [2.35], "Al": [2.38, 2.38, 2.38]}, "guest_off_its_site_Å": 0.01, "largest_move_of_a_host_atom_Å": 0.04, "the_cell's_moment_μB": 0, "highest_filled_orbital": {"eV": 0.09, "percent_on_the_guest": 28}, "lowest_empty_orbital": {"eV": 2.42, "percent_on_the_guest": 1}}}}, "HSE06": {"moments_and_shares": "Hirshfeld's and Voronoi's, in our DFT code", "nearest_atoms_of_the_replaced_atom_Å": {"Al": [2.37, 2.37, 2.37], "Ga": [2.37]}, "by_charge": {"+1": {"nearest_atoms_Å": {"Al": [2.45, 2.5, 2.56], "Ga": [2.56]}, "guest_off_its_site_Å": 0.06, "largest_move_of_a_host_atom_Å": 0.18, "the_cell's_moment_μB": 2, "moment_on_the_guest_μB": 0.71, "highest_filled_orbital": {"eV": -0.29, "percent_on_the_guest": 24}, "lowest_empty_orbital": {"eV": 0.6, "percent_on_the_guest": 30}}, "0": {"nearest_atoms_Å": {"Ga": [2.37], "Al": [2.4, 2.48, 2.53]}, "guest_off_its_site_Å": 0.1, "largest_move_of_a_host_atom_Å": 0.12, "the_cell's_moment_μB": 1, "moment_on_the_guest_μB": 0.36, "highest_filled_orbital": {"eV": -0.16, "percent_on_the_guest": 22}, "lowest_empty_orbital": {"eV": 0.82, "percent_on_the_guest": 33}}, "-1": {"no_atom_moved_in_this_functional": true, "nearest_atoms_Å": {"Ga": [2.35], "Al": [2.38, 2.38, 2.38]}, "guest_off_its_site_Å": 0.01, "largest_move_of_a_host_atom_Å": 0.04, "the_cell's_moment_μB": 0, "highest_filled_orbital": {"eV": 0.05, "percent_on_the_guest": 27}, "lowest_empty_orbital": {"eV": 2.8, "percent_on_the_guest": 2}}}}, "DD-RSH-CAM": {"moments_and_shares": "Hirshfeld's and Voronoi's, in our DFT code", "nearest_atoms_of_the_replaced_atom_Å": {"Al": [2.37, 2.37, 2.37], "Ga": [2.38]}, "by_charge": {"+1": {"nearest_atoms_Å": {"Al": [2.45, 2.5, 2.56], "Ga": [2.57]}, "guest_off_its_site_Å": 0.06, "largest_move_of_a_host_atom_Å": 0.17, "the_cell's_moment_μB": 2, "moment_on_the_guest_μB": 0.71, "highest_filled_orbital": {"eV": -0.27, "percent_on_the_guest": 24}, "lowest_empty_orbital": {"eV": 0.82, "percent_on_the_guest": 31}}, "0": {"nearest_atoms_Å": {"Ga": [2.38], "Al": [2.4, 2.47, 2.53]}, "guest_off_its_site_Å": 0.1, "largest_move_of_a_host_atom_Å": 0.12, "the_cell's_moment_μB": 1, "moment_on_the_guest_μB": 0.36, "highest_filled_orbital": {"eV": -0.12, "percent_on_the_guest": 23}, "lowest_empty_orbital": {"eV": 1.0, "percent_on_the_guest": 32}}, "-1": {"no_atom_moved_in_this_functional": true, "nearest_atoms_Å": {"Ga": [2.36], "Al": [2.38, 2.38, 2.38]}, "guest_off_its_site_Å": 0.01, "largest_move_of_a_host_atom_Å": 0.04, "the_cell's_moment_μB": 0, "highest_filled_orbital": {"eV": 0.06, "percent_on_the_guest": 27}, "lowest_empty_orbital": {"eV": 2.98, "percent_on_the_guest": 1}}}}}, "structure": {"host": {"relaxed_in": "r²SCAN", "relaxed_by": "our DFT code", "cell": {"a": 5.473}, "sites": [["Ga", "1a", 0, 0, 0], ["Al", "3c", 0, 0.5, 0.5], ["P", "4e", 0.2502, 0.2502, 0.2502]], "starting_structure": "an ordered model of a disordered alloy, made by putting other elements into a structure from the Materials Project or the Crystallography Open Database and relaxing it with the learned potential PET-OMat"}, "defect_in_r²SCAN": {"supercell_vectors_Å": [[-5.473, -5.473, 5.473], [-5.473, 5.473, 5.473], [-5.473, 0.0, -10.945]], "the_16_nearest_atoms_from_the_guest_by_charge_Å": {"+1": [["Al", -1.47, 1.35, 1.41], ["Al", 1.52, 1.33, -1.44], ["Ga", -1.45, -1.46, -1.44], ["Al", 1.52, -1.46, 1.39], ["P", 0.03, 2.68, 2.71], ["P", 0.02, 2.67, -2.72], ["P", 0.03, -2.75, 2.71], ["P", -2.75, 2.72, -0.01], ["P", -2.74, -0.01, -2.76], ["P", 2.79, 2.7, -0.01], ["P", 0.03, -2.76, -2.74], ["P", 2.79, -0.01, 2.73], ["P", -2.74, -2.79, 0.02], ["P", -2.77, -0.05, 2.77], ["P", 2.8, -2.8, -0.04], ["P", 2.82, -0.06, -2.79]], "0": [["Ga", -1.3, -1.43, -1.36], ["Al", -1.34, 1.39, 1.43], ["Al", 1.55, 1.35, -1.35], ["Al", 1.55, -1.41, 1.38], ["P", 0.08, 2.68, -2.69], ["P", -2.68, -0.04, -2.73], ["P", -2.7, 2.74, 0.02], ["P", 0.08, -2.73, 2.71], ["P", -2.69, -0.02, 2.76], ["P", -2.69, -2.79, 0.01], ["P", 0.09, 2.73, 2.76], ["P", 0.06, -2.79, -2.75], ["P", 2.85, -0.03, -2.74], ["P", 2.84, 0.0, 2.76], ["P", 2.86, 2.74, 0.02], ["P", 2.84, -2.78, -0.02]], "-1": [["Ga", -1.35, -1.36, -1.36], ["Al", -1.39, 1.37, 1.37], ["Al", 1.36, 1.38, -1.39], ["Al", 1.36, -1.39, 1.37], ["P", 2.74, -0.02, 2.75], ["P", 2.74, 0.0, -2.75], ["P", 2.74, 2.75, -0.02], ["P", -2.76, 0.0, 2.73], ["P", -0.02, 2.75, 2.75], ["P", 2.74, -2.77, 0.01], ["P", -2.77, 2.75, 0.0], ["P", -2.76, -2.76, -0.02], ["P", -2.76, -0.02, -2.76], ["P", -0.02, -2.76, -2.76], ["P", 0.0, -2.77, 2.75], ["P", 0.0, 2.75, -2.77]]}}}, "notes": {"on all the methods": ["Charges from +3 to −1 were calculated, in a supercell of 48 atoms whose images lie 9.5 Å apart. There, at one mean-value k-point, away from Γ, VASP relaxed 63 defect structures with PBEsol, and then, with r²SCAN, the best at each charge that the defect held. A relaxation stops, often at its first step in the second functional, once it is predicted to gain under 4 meV more in the first or 8 meV in the second (16 after its first step), and that gain is counted. One that runs out of steps may have up to 50 meV left. The size correction (after Kumagai and Oba) uses a static permittivity of 10.0. Of the structures in PBEsol, 32 began from random distortions, at charges of +2, +1, 0 and −1. Where PBEsol left other forms near the best there, the lowest few were relaxed in r²SCAN too. Last, four in PBEsol began from the best structure of a nearby charge. That stage found no clearly lower state that is counted.", "Only the nearest neighbours are listed, so longer bonds may be left out.", "Every value leaves out spin–orbit coupling, which in r²SCAN narrows the host's gap by 0.02 eV (1%).", "The host was relaxed with its symmetry kept. On a coarser k-mesh that both codes took, VASP's gap with the supercell's PAW files differs from our DFT code's in HSE06 by +0.003 eV (+0.1%), and in DD-RSH-CAM by +0.009 eV (+0.4%).", "DD-RSH-CAM's share of exact exchange comes from the electronic permittivity in r²SCAN, and wasn't made self-consistent. Fitted to the screening in the random-phase approximation on r²SCAN's bands, its inverse range is 1.24 Å⁻¹.", "The search can still miss a lower structure. In 91 settled defects of a random sample, twelve further random starting structures at each charge that they held lowered the least energy at some Fermi level by over 0.1 eV in 11, in r²SCAN's first supercell. The median of those falls was 0.4 eV (17% of the gap), and the largest 1.9 eV. Counting unstable charges too, 27 of 424 states fell by over 0.1 eV. This record's values include no such further random structures.", "To scale any error here, 0.1 eV is 4.3% of this crystal's gap in HSE06. The tests and other runs of ours that the methods' notes cite mostly used earlier builds of the programs."], "on r²SCAN": ["Aligned by the mean electrostatic potential, HSE06's valence-band top lies 0.29 eV below r²SCAN's, and its conduction-band bottom 0.08 eV above r²SCAN's, whose gap is 1.94 eV with the supercell's settings. Unless it is said below, a deep level stays put while those edges move, so its depth changes by that edge's shift.", "With r²SCAN, VASP also relaxed the states that are stable or nearly so in a larger supercell, of 96 atoms whose images lie 13.4 Å apart, and corrected them likewise. That changed their energies by −0.26 eV at +1, −0.11 eV at 0, −0.10 eV at 0 with the hole trapped and −0.01 eV at −1. The results include those changes, while the structures and the relaxation that follows a capture are the first cell's. Any other charge takes the change of the nearest one that was repeated without a trapped carrier. Counting from the valence-band top, the first cell alone gave (+1/0) unsettled at 0.10 eV; (0/−1) at 0.64 eV. A still larger cell might move (+1/0) by up to as much again, either way.", "At a charge of −1, it has 1 Ga at 2.35 Å and 3 Al at 2.38 Å, where P had 1 Ga at 2.37 Å and 3 Al at 2.37 Å. At a charge of 0, with one unpaired electron and 35% of the atoms' spin on one Si, it has 1 Ga at 2.36 Å and 3 Al at 2.40 to 2.51 Å, where P had 1 Ga at 2.37 Å and 3 Al at 2.37 Å. At a charge of +1, with two unpaired electrons and 33% of the atoms' spin on one Si, it has 3 Al at 2.44 to 2.53 Å and 1 Ga at 2.51 Å, where P had 1 Ga at 2.37 Å and 3 Al at 2.37 Å.", "At a charge of +3 it or the atoms near it can rearrange, but the best such structure that was found misses being stable by 0.58 eV where it comes nearest: it has 2 P at 2.40 to 2.60 Å and 3 Al at 2.43 to 2.76 Å, where P had 1 Ga at 2.37 Å and 3 Al at 2.37 Å (of which 1 Ga is now 4.26 Å away), and lies 1.4 Å off the site.", "These energies put the crystal 3 meV per atom above its competing phases of other formulas, which is within the functional's error, so it is taken as level with them, which narrows the chemical potentials' range or fixes them.", "At a charge of 0 the defect can capture an electron from the conduction-band bottom, which frees 1.57 eV. The atoms then move, by 1.6 amu^½ Å in mass-weighted distance, and give 0.27 eV to phonons, so the emission peaks at 1.30 eV. Of that relaxation, 0.04 eV is the correction for the cell's size, mostly for the ions' polarisation beyond it. The motion and its forces are only those within the cell. By the forces that set off that motion, the phonons' mean energy is 43 meV, and so the Huang–Rhys factor is 6.2. That makes the band 0.26 eV wide at half its height in the cold, and 0.31 eV at 300 K. The two states' parabolas cross 1.6 eV up, which is the classical barrier to capture without light. Any error in HSE06's gap passes into these energies. Stiff modes rule the phonons' mean energy, so the Huang–Rhys factor is a lower bound. In our tests of an earlier version of this method in GaN, emission peaks were 0.15 to 0.9 eV too low, or 4 to 26% of its gap.", "At a charge of +2, where it isn't stable, the last carriers may be the band's own, which only so small a cell holds near the defect. The level (+1/0) lies inside r²SCAN's own valence band, and would leave the gap if it moved with that edge to HSE06's.", "The chemical potentials rest on energies at 0 K in r²SCAN, by our DFT code, of the elements, the host and any competing phases, each relaxed within its symmetry and searched for lower magnetic states in small cells. Those phases were picked from lists of known and predicted crystals by earlier calculations and learned potentials' estimates, so one may have been missed. Unmeasured cells that seem to be only the host with a little of the guest weren't counted."], "on HSE06": ["Our DFT code then relaxed the perfect cell and six of the defect's structures in HSE06, on the same lattice. The perfect cell's atoms hardly moved. The valence-band top and the gap of 2.31 eV are HSE06's by our DFT code for the crystal's own cell, whose atoms were relaxed likewise, but on a k-mesh and with its symmetry kept. That hardly changed the gap.", "At each structure's end our DFT code searched for a lower electronic state, with the net spin free. The atoms were held in that search, so it can miss a state that is lower only once they have moved. For the states that count it found none more than 0.03 eV lower.", "With r²SCAN, VASP also relaxed the states that are stable or nearly so in a larger supercell, of 96 atoms whose images lie 13.4 Å apart, and corrected them likewise. That changed their energies by −0.26 eV at +1, −0.11 eV at 0 and −0.01 eV at −1. HSE06 wasn't run in that cell, and its energies at those charges are given the same changes. A still larger cell might move a level by up to as much again, either way. Any other charge takes the change of the nearest one that was repeated without a trapped carrier. Where its own hole is spread and not trapped, that state takes the change of the one without it.", "As the Fermi level rises through the gap, the defect's charge goes from +1 to 0, then −1. (+1/0) lies 0.18 eV above the valence-band top and 2.13 eV below the conduction-band bottom. (0/−1) lies 0.64 eV above the valence-band top and 1.66 eV below the conduction-band bottom.", "Counting from the valence-band top, the study from r²SCAN's energies, in the same gap, has (+1/0) at 0.25 eV; (0/−1) at 0.74 eV.", "At a charge of −1, it has 1 Ga at 2.35 Å and 3 Al at 2.38 Å, where P had 1 Ga at 2.37 Å and 3 Al at 2.37 Å. At a charge of 0, with one unpaired electron and 36% of the atoms' spin on one Si, it has 1 Ga at 2.37 Å and 3 Al at 2.40 to 2.53 Å, where P had 1 Ga at 2.37 Å and 3 Al at 2.37 Å. At a charge of +1, with two unpaired electrons and 36% of the atoms' spin on one Si, it has 3 Al at 2.45 to 2.56 Å and 1 Ga at 2.56 Å, where P had 1 Ga at 2.37 Å and 3 Al at 2.37 Å.", "At a charge of +3 it can rearrange, but the best such structure that was found misses being stable by 0.37 eV where it comes nearest: it has 2 P at 2.39 to 2.59 Å and 3 Al at 2.44 to 2.78 Å, where P had 1 Ga at 2.37 Å and 3 Al at 2.37 Å (of which 1 Ga is now 4.28 Å away), and lies 1.4 Å off the site.", "The defect's own relaxation in HSE06 gained 0.01 eV at +3, 0.05 eV at +2, 0.02 eV at +1, 0.01 eV at 0 and 0.00 eV at −1.", "At a charge of 0 the defect can capture an electron from the conduction-band bottom, which frees 1.66 eV. The atoms then move, by 1.7 amu^½ Å in mass-weighted distance, and give 0.34 eV to phonons, so the emission peaks at 1.32 eV. Of that relaxation, 0.06 eV is the correction for the cell's size, mostly for the ions' polarisation beyond it. The motion and its forces are only those within the cell. By the forces that set off that motion, the phonons' mean energy is 44 meV, and so the Huang–Rhys factor is 7.7. That makes the band 0.29 eV wide at half its height in the cold, and 0.35 eV at 300 K. The two states' parabolas cross 1.3 eV up, which is the classical barrier to capture without light. Any error in HSE06's gap passes into these energies. Stiff modes rule the phonons' mean energy, so the Huang–Rhys factor is a lower bound. This hybrid's light, as it's calculated here, wasn't checked against measurement."], "on DD-RSH-CAM": ["Our DFT code then relaxed the perfect cell and six of the defect's structures in DD-RSH-CAM, on the same lattice. The perfect cell's atoms moved by up to 0.01 Å, which gained 0.01 eV, and the defect's structures were given the same moves beforehand. The valence-band top and the gap of 2.46 eV are DD-RSH-CAM's by our DFT code for the crystal's own cell, whose atoms were relaxed likewise, but on a k-mesh and with its symmetry kept. That widened the gap by 0.01 eV. DD-RSH-CAM's share of exact exchange falls from 100% at short range to 13% at long range, which is the inverse of the crystal's electronic permittivity, and is half way between at 0.4 Å.", "At each structure's end our DFT code searched for a lower electronic state, with the net spin free. The atoms were held in that search, so it can miss a state that is lower only once they have moved. For the states that count it found none more than 0.03 eV lower.", "With r²SCAN, VASP also relaxed the states that are stable or nearly so in a larger supercell, of 96 atoms whose images lie 13.4 Å apart, and corrected them likewise. That changed their energies by −0.26 eV at +1, −0.11 eV at 0 and −0.01 eV at −1. DD-RSH-CAM wasn't run in that cell, and its energies at those charges are given the same changes. A still larger cell might move a level by up to as much again, either way. Any other charge takes the change of the nearest one that was repeated without a trapped carrier. Where its own hole is spread and not trapped, that state takes the change of the one without it.", "As the Fermi level rises through the gap, the defect's charge goes from +1 to 0, then −1. (+1/0) lies 0.31 eV above the valence-band top and 2.15 eV below the conduction-band bottom. (0/−1) lies 0.74 eV above the valence-band top and 1.72 eV below the conduction-band bottom.", "Counting from the valence-band top, the study from r²SCAN's energies, in HSE06's gap of 2.3 eV, has (+1/0) at 0.25 eV; (0/−1) at 0.74 eV. That puts (+1/0) 2.05 eV and (0/−1) 1.57 eV below HSE06's conduction-band bottom.", "At a charge of −1, it has 1 Ga at 2.36 Å and 3 Al at 2.38 Å, where P had 3 Al at 2.37 Å and 1 Ga at 2.38 Å. At a charge of 0, with one unpaired electron and 36% of the atoms' spin on one Si, it has 1 Ga at 2.38 Å and 3 Al at 2.40 to 2.53 Å, where P had 3 Al at 2.37 Å and 1 Ga at 2.38 Å. At a charge of +1, with two unpaired electrons and 35% of the atoms' spin on one Si, it has 3 Al at 2.45 to 2.56 Å and 1 Ga at 2.57 Å, where P had 3 Al at 2.37 Å and 1 Ga at 2.38 Å.", "At a charge of +3 it can rearrange, but the best such structure that was found misses being stable by 0.19 eV where it comes nearest: it has 2 P at 2.39 to 2.58 Å and 3 Al at 2.44 to 2.78 Å, where P had 3 Al at 2.37 Å and 1 Ga at 2.38 Å (of which 1 Ga is now 4.26 Å away), and lies 1.4 Å off the site.", "The defect's own relaxation in DD-RSH-CAM gained 0.01 eV at +3, 0.05 eV at +2, 0.02 eV at +1, 0.01 eV at 0 and 0.00 eV at −1.", "At a charge of 0 the defect can capture an electron from the conduction-band bottom, which frees 1.72 eV. The atoms then move, by 1.7 amu^½ Å in mass-weighted distance, and give 0.33 eV to phonons, so the emission peaks at 1.38 eV. Of that relaxation, 0.06 eV is the correction for the cell's size, mostly for the ions' polarisation beyond it. The motion and its forces are only those within the cell. By the forces that set off that motion, the phonons' mean energy is 44 meV, and so the Huang–Rhys factor is 7.7. That makes the band 0.28 eV wide at half its height in the cold, and 0.34 eV at 300 K. The two states' parabolas cross 1.4 eV up, which is the classical barrier to capture without light. Any error in DD-RSH-CAM's gap passes into these energies. Stiff modes rule the phonons' mean energy, so the Huang–Rhys factor is a lower bound. This hybrid's light, as it's calculated here, wasn't checked against measurement."]}, "run_times": ["HSE06 single point, with a search for lower states, in our DFT code, 2 runs (48 atoms): 25 to 61 s each on 8 vCPUs (AMD EPYC, Intel Xeon).", "HSE06 relaxation, with a search for lower states, in our DFT code, 7 runs (48 atoms): 26 to 378 s each on 8 vCPUs (AMD EPYC, Intel Xeon).", "HSE06 band edges of the host in our DFT code (8 atoms): 6 s on 16 vCPUs (AMD EPYC).", "HSE06 relaxation of the host's own cell in our DFT code (8 atoms): 13 s on 8 vCPUs (AMD EPYC).", "HSE06 band edges of the host in our DFT code (8 atoms): 11 s on 8 vCPUs (AMD EPYC).", "DD-RSH-CAM single point, with a search for lower states, in our DFT code, 2 runs (48 atoms): 64 to 70 s each on 8 vCPUs (AMD EPYC, Intel Xeon).", "DD-RSH-CAM relaxation, with a search for lower states, in our DFT code, 7 runs (48 atoms): 40 to 258 s each on 8 vCPUs (AMD EPYC, Intel Xeon).", "DD-RSH-CAM band edges of the host in our DFT code (8 atoms): 5 s on 16 vCPUs (AMD EPYC).", "DD-RSH-CAM relaxation of the host's own cell in our DFT code (8 atoms): 17 s on 8 vCPUs (AMD EPYC).", "DD-RSH-CAM band edges of the host in our DFT code (8 atoms): 25 s on 8 vCPUs (Intel Xeon).", "HSE06 single point of a reference in our DFT code, 2 runs (2 to 4 atoms): 7 to 9 s each on 8 vCPUs (AMD EPYC).", "r²SCAN single point, with a search for lower states, in our DFT code, 4 runs (48 atoms): 26 to 51 s each on 8 vCPUs (AMD EPYC, Intel Xeon).", "r²SCAN single point of a reference in our DFT code, 2 runs (2 to 4 atoms): 2 to 3 s each on 8 vCPUs (AMD EPYC).", "G₀W₀ of the host in our DFT code (8 atoms): 7 s on 16 vCPUs (AMD EPYC).", "G₀W₀ of a doped supercell in our DFT code (48 atoms): 25 s on 16 vCPUs (AMD EPYC)."]}